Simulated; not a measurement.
{"formula": "Ba3Sr3AgZn2", "space_group": "P-62m", "property": "Bader charges", "method": {"name": "r²SCAN, with Bader's analysis of the density", "program": "our DFT code", "known_error": "In our tests on over 100 crystals, our DFT code's and VASP's mean charges of an element differed by 0.01 e in the median, and by about 0.3 e at most, in perchlorates, where our DFT code's match a calculation with all the electrons."}, "notes": ["A Bader charge is not an oxidation state: in a salt it's usually smaller, and in an alloy it also counts how the atoms share the space.", "Our own script averages the atoms' charges, and gives any maximum of the density on a bond between two like atoms of a non-metal or metalloid to those atoms.", "Electrons between the atoms, as in an electride, count as an atom's unless the density has a maximum there.", "The remaining notes are on the crystal's structure and ground state.", "r²SCAN can give a metal moments that are too large, or that the real one lacks, and can choose the wrong order."], "caution": "The crystal's structure or ground state is in some doubt; see the notes after the results.", "structure": {"cell": {"a": 8.773, "c": 5.502}, "sites": [["Ba", "3f", 0.4007, 0, 0], ["Sr", "3g", 0.738, 0, 0.5], ["Ag", "1a", 0, 0, 0], ["Zn", "2d", "1/3", "2/3", 0.5]], "relaxed_in": "r²SCAN", "starting_structure": "a calculated one from the Alexandria database"}, "values": {"mean_charges_e": {"Ba": 0.94, "Sr": 1.0, "Ag": -2.22, "Zn": -1.8}, "mean_basin_volumes_Å3": {"Ba": 38.0, "Sr": 29.1, "Ag": 58.8, "Zn": 53.3}}, "ground_state": {"method": "r²SCAN", "program": "our DFT code", "energy_above_hull_meV_per_atom": 73, "magnetic_order": "ferrimagnetic", "kind_of_order_is_decided_in_this_method": false}, "notes_on_the_results": {"notes": ["The remaining notes are on the crystal's structure and ground state.", "The magnetic order is undecided, since no other order was obtained on this structure."]}, "run_times": {"this_property": ["Our DFT code, r²SCAN single point with Bader charges, 2 runs (18 atoms, 180 k-points, spin-polarised): 4.2 to 11 min each on 16 vCPUs (AMD EPYC)."]}}